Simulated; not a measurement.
{"step": "MoO2Cl2* + SiI3* → MoO2Cl* + SiClI3*", "face": "hexagonal MoSi₂(10-11)", "about": "Part of a network of reactions for the thermal atomic layer deposition of MoSi2 on itself. The slab was cut from the crystal at rev-vdW-DF2's lattice (a = 4.612, c = 6.600 Å), and is 6.8 Å thick, with its lowest 45% of atoms held and Si outermost. In rev-vdW-DF2 it had the lowest surface energy, by only 0.7%, of 24 endings of 6 low-index faces that aren't polar, each in its smallest cell, at chemical potentials midway between those of the film's equilibria with its two neighbouring solids. In rev-vdW-DF2's tests of this slab with Cl, CO and an adatom, a finer k-mesh than the energies' moved an energy of adsorption by up to 0.02 eV (1.5%), a wider cell (where the site was the same) by 0.02 eV (1.3%), and more held layers by 0.03 eV (2.0%), where the percentages are of those energies' mean size. The solid MoSi2 of a cycle's reactions is the usual form, against which this one's static energy is +0.028 eV an atom in rev-vdW-DF2. The film is taken to be this form of the crystal, though it may grow in another, or be amorphous.", "method": "Plane-wave PAW DFT in our DFT code. rev-vdW-DF2 made the structures and vibrations, from starts that learned potentials proposed, and r²SCAN+rVV10, optB88-vdW and RPBE are single points on those structures. optB88-vdW is close kin to rev-vdW-DF2, so their agreement shows little, and RPBE has no dispersion, so it binds large fragments too weakly. A star marks what is adsorbed. Each fragment is alone in its cell on a clean face, where a film that grows is crowded and rough. Energies are electronic, with no zero-point energy unless they say so. The slab is Mo18Si42, with its lowest 27 atoms held, in a cell of 1.07 nm² by 27.5 Å, with a dipole correction. Its k-mesh is 2×2 shifted for structures and 3×3 for energies, which are extrapolated from a Gaussian smearing of 0.2 eV. Each energy had a search for lower electronic states. rev-vdW-DF2's also tested for a magnet, and the other methods have spin only where it found one. Wavenumbers are with the slab held still, so by the reduced mass the stretch of a bond to one of its atoms is too low, by up to about half where that atom is much the lighter. Reactants and products are each at their lowest found, and apart, from runs that aren't among those timed here. For a metal complex that any cycle doses, a whole silane, H2, O2, O3 and N2O, that is only among the forms in which it lands from the gas. Atoms count as bonded within 1.22 times the sum of their covalent radii plus 0.1 Å, and hollows of different stacking aren't told apart.", "search": "The learned potential PET-MAD began 18 scans and 40 guesses with the bonds half made, and refined the lowest, which it also tried at 24 other places. Another learned potential climbed from 32 copies of the lowest tops. DFT tried 2 of the lowest paths, and a lower one may exist. Moves between sites and conformers are taken to be faster than the step. One calculator jumped between all these structures, which is the likely cause of any warning on its trajectory's energy.", "known_errors": ["Against 15 barriers of small molecules on Ru, Rh, Ir and NiAl, derived from measurements (three are those of functionals that match molecular beams, one of them RPBE), the mean absolute error was 0.41 eV (46% of the mean size) in rev-vdW-DF2, 0.50 (55%) in r²SCAN+rVV10, 0.35 (39%) in optB88-vdW and 0.16 (18%) in RPBE. On average rev-vdW-DF2 put the 7 from the gas 0.56 eV (77%) too low, the 5 splittings on the surface 0.29 eV (31%) too low and the 3 recombinations 0.28 eV (22%) too high. In rev-vdW-DF2, 29 differences between them of over 0.2 eV (0.87 on average) were 58% off, and 86% had the right sign. So rev-vdW-DF2 missed our pass mark (0.2 eV and 25%, with differences under 50% off and 85% right in sign). RPBE met it. Trends between faces are barely tested. No measured case had a halogen, a precursor or a large ligand, or was on Mo or a silicide.", "In all 26 whole reactions that were checked against tabulated enthalpies (of metal halides, carbonyls and RuO₄), all four methods put the way from the gaseous precursor to the film too far uphill, by a mean 1.6 to 1.9 eV a molecule (47% to 57% of the mean size). Their spread doesn't show this error, and how it's shared among the steps is unknown.", "A random 162 steps were searched again on PET-MAD alone, about three times as hard and from another seed. In rev-vdW-DF2 its top was over 0.1 eV lower (about 14% of a typical barrier) in 24, and that much higher in 11. Only 10 of the lower ones were converged saddles that lead to the products, and those were at most 0.5 eV lower.", "As a test of the program alone, VASP made r²SCAN+rVV10 single points on the same structures for 1099 steps of smaller fragments without spin. Its barriers differed from our DFT code's by a mean 0.004 eV (0.6% of their mean size), and by at most 0.03."], "outcome": "The top is a saddle that was converged on DFT's forces, with a negative curvature along its mode. DFT relaxations from its two sides gave the structures before and after it. Those could stop at 0.05 eV/Å, so either may be a shelf and no true minimum.", "top_above_the_reactants_eV": {"r²SCAN+rVV10": 2.6, "optB88-vdW": 2.06, "RPBE": 1.61}, "rates": {"about": "By transition-state theory, at kT/h over the highest in free energy of the top and the two sides, with no tunnelling, diffusion or count of equivalent paths. Where two fragments meet, a constant is per site, and is to be multiplied by both coverages. The adsorbate's atoms vibrate harmonically on a rigid slab, with imaginary modes and those under 50 cm⁻¹ raised to that, which understates the entropy of what is loosely bound.", "°C": [200, 300, 400], "forward": {"rev-vdW-DF2_zero_point_change_to_the_top_eV": -0.01, "rev-vdW-DF2_prefactor_over_the_top_at_300_°C_per_s": "9.4e+12", "log10_rate_constant_per_s": {"rev-vdW-DF2": [-11.4, -7.1, -4.1], "r²SCAN+rVV10": [-14.7, -9.8, -6.4], "optB88-vdW": [-8.9, -5.1, -2.4], "RPBE": [-4.1, -1.1, 1.0], "range": [10.6, 8.7, 7.4], "range_without_RPBE": [5.8, 4.7, 4.0]}}, "backward": {"rev-vdW-DF2_zero_point_change_to_the_top_eV": -0.03, "rev-vdW-DF2_prefactor_over_the_top_at_300_°C_per_s": "4.6e+12", "log10_rate_constant_per_s": {"rev-vdW-DF2": [-1.2, 1.2, 3.0], "r²SCAN+rVV10": [-3.4, -0.5, 1.4], "optB88-vdW": [-1.1, 1.3, 3.0], "RPBE": [-2.5, 0.2, 2.1], "range_without_RPBE": [1.8, 1.6]}}}, "in_rev-vdW-DF2": {"apart": {"MoO2Cl2*": "Mo to 2 Mo and 3 Si; Cl to 1 Si; O to 1 Mo and 1 Si; O to 1 Si", "SiI3*": "Si to 1 Mo and 2 Si; I to 1 Si; I to 1 Mo and 1 Si", "MoO2Cl*": "Mo to 2 Mo and 3 Si; O to 1 Si; O to 1 Mo and 1 Si", "SiClI3*": "no bond to the slab"}, "along_the_path": {"before": {"eV_against_the_top_on_the_structures_mesh": -1.43, "parting_Mo1–Cl3_Å": 2.83, "forming_Cl3–Si7_Å": 4.5, "bonded": "Mo to 2 Mo and 3 Si; Cl to 1 Si; O to 1 Mo and 1 Si; O to 1 Si; Si to 1 Si"}, "top": {"eV_against_the_top_on_the_structures_mesh": 0.0, "parting_Mo1–Cl3_Å": 2.77, "forming_Cl3–Si7_Å": 2.75, "bonded": "Mo to 2 Mo and 3 Si; Cl to 1 Si; O to 1 Mo and 1 Si; O to 1 Si"}, "after": {"eV_against_the_top_on_the_structures_mesh": -1.22, "parting_Mo1–Cl3_Å": 4.64, "forming_Cl3–Si7_Å": 2.06, "bonded": "Mo to 2 Mo and 3 Si; O to 1 Mo and 1 Si; O to 1 Si"}}, "at_the_top": {"bonds_to_the_slab_Å": {"Mo1–Si(s)": [2.52, 3.08, 3.11], "Mo1–Mo(s)": [2.84, 2.96], "Cl3–Si(s)": [2.28], "O4–Si(s)": [1.75], "O4–Mo(s)": [2.15], "O5–Si(s)": [1.68]}, "own_bonds_Å": {"Mo1–Cl2": 2.29, "Mo1–Cl3": 2.77, "Mo1–O4": 1.95, "Mo1–O5": 1.92, "I6–Si7": 2.49, "Si7–I8": 2.52, "Si7–I9": 2.48}, "bader_charge_e": -2.19, "bader_charges_e": {"Mo1": 1.44, "Cl2": -0.49, "Cl3": -0.62, "O4": -1.29, "O5": -1.31, "I6": -0.37, "Si7": 1.14, "I8": -0.34, "I9": -0.36}, "work_function_eV": {"clean": 5.07, "with_it": 5.27}, "d_band_centre_of_the_bonded_atoms_when_clean_eV": -0.19, "largest_move_of_a_slab_atom_Å": 0.55, "wavenumbers_cm-1": "66i 8 15 17 20 24 42 62 63 72 77 101 116 144 151 179 192 239 274 332 335 361 370 426 492 615 627", "structure_Å": "Mo1 0.00 0.00 0.96; Cl2 0.64 1.27 2.76; Cl3 1.91 -1.72 1.99; O4 -1.70 0.84 0.55; O5 -0.93 -1.68 0.96; I6 2.14 -5.19 3.91; Si7 0.53 -3.30 3.76; I8 -1.74 -4.27 3.23; I9 0.39 -2.05 5.90; Mo(s) 0.68 -1.06 -1.72; Mo(s) -0.74 1.76 -1.14; Si(s) 1.71 1.15 -0.49; Si(s) -1.46 -2.33 -0.50; Si(s) 2.64 -1.18 -0.11; Si(s) -3.31 0.29 0.13"}}, "notes": ["SiClI3* is taken as it lands from the gas, with no full bond from its Si to the slab. A form with one may be much lower, and may be the one in which it lands on another face."], "notes_on_the_results": {"doubts": ["SiI3* moves an atom of the slab by 0.9 Å, so it doesn't simply lie on the face as that was cut."]}, "run_times": ["a search for a fragment's poses with the learned potential PET-MAD (65 atoms): 1,465 s on 16 vCPUs (Intel Xeon).", "a search for a step's saddles with the learned potential PET-MAD (69 atoms): 1,889 s on 16 vCPUs (AMD EPYC).", "rev-vdW-DF2 search for a saddle and its ends in our DFT code, with the learned potential PET-MAD choosing the steps, 2 runs (69 atoms): 712 to 3,139 s each on 16 vCPUs (AMD EPYC).", "rev-vdW-DF2 relaxation of a slab in our DFT code (60 atoms): 35 s on 16 vCPUs (Intel Xeon).", "rev-vdW-DF2 single point on a slab in our DFT code, with a search for lower electronic states, 3 runs (60 to 69 atoms): 16 to 295 s each on 16 vCPUs (AMD EPYC, Intel Xeon).", "r²SCAN+rVV10 single point on a slab in our DFT code, with a search for lower electronic states, 2 runs (60 to 69 atoms): 78 to 259 s each on 16 vCPUs (AMD EPYC, Intel Xeon).", "optB88-vdW single point on a slab in our DFT code, with a search for lower electronic states, 2 runs (60 to 69 atoms): 55 to 60 s each on 16 vCPUs (Intel Xeon).", "RPBE single point on a slab in our DFT code, with a search for lower electronic states, 2 runs (60 to 69 atoms): 18 to 20 s each on 16 vCPUs (AMD EPYC).", "searches for saddles and their ends with a learned potential, and not DFT (69 atoms): 60 s on one shared H100.", "rev-vdW-DF2 force constants of an adsorbate by finite differences in our DFT code, 2 runs (69 atoms): 525 to 1,204 s each on 16 vCPUs (AMD EPYC, Intel Xeon)."]}